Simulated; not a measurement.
{"formula": "CaRh3Si2", "space_group": "P6/mmm", "property": "orbital make-up of the electronic states", "method": {"name": "r²SCAN, with Löwdin's projections of the states", "program": "our DFT code", "known_error": "In our tests on 61 crystals, our DFT code and VASP agreed within 0.05 eV on a centre and 1 point on a share nine times in ten, but another choice of orbitals often changes a share by 10 to 60% of itself, and typically moves a centre by 0.1 eV, or by 0.3 for an early metal's d and 0.7 for a metal's p."}, "notes": ["Our DFT code projects the states on free atoms' orbitals, made orthogonal by Löwdin's method, and our own script averages over energy, so counts and shares are approximate.", "A shell's centre is the mean energy of the middle 80% of its filled states, over all its element's atoms, and its marks are the means around their 10% and 90% points. Its count includes its share of the bonds, so a formally empty shell has one too.", "Energies are from the Fermi level, and states are counted down to −12 eV, or −17 for Si 3p. A shell may have gaps between its marks, so its centre is a mean and needn't be a level. Weight in a distant band can pull a mark far out, and the centre too.", "Densities of states are of both spins, and are converged to about 5%, except beside narrow peaks and in dips. Those at the Fermi level are averaged over about 0.1 eV, so beside a steep edge they take in its tail.", "The rest of the states lies in shells that aren't named, such as most elements' outer s, or in no orbital, as between the atoms. Most metals' empty p shells aren't projected on, so their neighbours' counts and shares take in part of that weight.", "The empty d shell of Ca is projected on for the shares, and not for the counts.", "The d shell of Ca is wide enough to take in part of the neighbours' states, so its weight at the Fermi level can be too high."], "values": {"filled_shells": {"Rh 4d": {"electrons_per_atom": 8.5, "centre_eV": -2.85, "lower_mark_eV": -5.4, "upper_mark_eV": -1.1}, "Si 3p": {"electrons_per_atom": 2.7, "centre_eV": -4.12, "lower_mark_eV": -6.3, "upper_mark_eV": -1.0}}, "states_at_the_fermi_level_per_eV_per_atom": 0.32, "mean_states_per_eV_per_atom_in_ranges_from_the_fermi_level": {"−1.5 to 0 eV": 0.71, "−0.3 to 0 eV": 0.29, "0 to 0.3 eV": 0.32, "0 to 1.5 eV": 0.36}, "shares_at_the_fermi_level_percent": {"Rh 4d": 52, "Si 3p": 26, "Ca 3d": 7, "the rest": 15}, "states_at_the_fermi_level_per_eV_per_atom_of_its_element": {"Ca 3d": 0.14, "Rh 4d": 0.34, "Si 3p": 0.26}}, "structure": {"cell": {"a": 5.599, "c": 3.555}, "sites": [["Ca", "1a", 0, 0, 0], ["Rh", "3g", 0.5, 0, 0.5], ["Si", "2c", "1/3", "2/3", 0]], "relaxed_in": "r²SCAN", "starting_structure": "a calculated one from the Open Quantum Materials Database"}, "ground_state": {"method": "r²SCAN", "program": "our DFT code", "energy_above_hull_meV_per_atom": 36, "magnetic_order": "none"}, "notes_on_the_results": {"notes": ["Within 1.5 eV of the Fermi level the density of states, per eV and atom and averaged over about 0.1 eV, is highest (1.43) at −1.20 eV. Within 1.5 eV of the Fermi level it is lowest (0.16) at +0.55 eV.", "The remaining notes are on the crystal's structure and ground state.", "The crystal lies 36 meV per atom above another structure of this formula, one from our own calculations in space group Imma."]}, "run_times": {"this_property": ["Our DFT code, r²SCAN single point with density of states, 2 runs (6 atoms, 640 k-points, 3,724-point k-mesh for the density of states): 25 to 26 s each on 4 vCPUs (AMD EPYC).", "Of these, the runs added for the analysis of the shells (methods run: r²SCAN) used 1.7 vCPU-minutes.", "Of these, the runs added for the analysis of the Fermi level (methods run: r²SCAN) used 1.7 vCPU-minutes.", "A calculation may also rest on runs that weren't added for it."]}}